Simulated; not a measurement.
{"formula": "Mg3Zn", "space_group": "Cmcm", "property": "orbital make-up of the electronic states", "method": {"name": "r²SCAN, with Löwdin's projections of the states", "program": "our DFT code", "known_error": "In our tests on 61 crystals, our DFT code and VASP agreed within 0.05 eV on a centre and 1 point on a share nine times in ten, but another choice of orbitals often changes a share by 10 to 60% of itself, and typically moves a centre by 0.1 eV, or by 0.3 for an early metal's d and 0.7 for a metal's p."}, "notes": ["Our DFT code projects the states on free atoms' orbitals, made orthogonal by Löwdin's method, and our own script averages over energy, so counts and shares are approximate.", "A shell's centre is the mean energy of the middle 80% of its filled states, over all its element's atoms, and its marks are the means around their 10% and 90% points. Its count includes its share of the bonds, so a formally empty shell has one too.", "In our tests against measurement (in arXiv:1505.05245 and arXiv:2007.11150), r²SCAN put the d states of Zn and Cd 1.6 to 3.2 eV too high.", "Energies are from the Fermi level, and states are counted down to −17 eV. A shell may have gaps between its marks, so its centre is a mean and needn't be a level. Weight in a distant band can pull a mark far out, and the centre too.", "Densities of states are of both spins, and are converged to about 5%, except beside narrow peaks and in dips. Those at the Fermi level are averaged over about 0.1 eV, so beside a steep edge they take in its tail."], "caution": "Some of these results are doubtful; see the notes after them.", "structure": {"cell": {"a": 3.22, "b": 10.95, "c": 9.059}, "sites": [["Mg", "4c", 0, 0.0396, 0.25], ["Mg", "8f", 0, 0.3643, 0.0348], ["Zn", "4c", 0, 0.7552, 0.25]], "relaxed_in": "r²SCAN", "starting_structure": "a calculated one from the Alexandria database"}, "values": {"filled_shells": {"Zn 3d": {"electrons_per_atom": 10.0, "centre_eV": -7.58, "lower_mark_eV": -7.7, "upper_mark_eV": -7.5}}, "states_at_the_fermi_level_per_eV_per_atom": 0.34, "mean_states_per_eV_per_atom_in_ranges_from_the_fermi_level": {"−1.5 to 0 eV": 0.35, "−0.3 to 0 eV": 0.32, "0 to 0.3 eV": 0.31, "0 to 1.5 eV": 0.34}, "shares_at_the_fermi_level_percent": {"the rest": 100}, "states_at_the_fermi_level_per_eV_per_atom_of_its_element": {"Zn 3d": 0.004}}, "ground_state": {"method": "r²SCAN", "program": "our DFT code", "energy_above_hull_meV_per_atom": 10, "magnetic_order": "none"}, "notes_on_the_results": {"notes": ["Within 1.5 eV of the Fermi level the density of states, per eV and atom and averaged over about 0.1 eV, is highest (0.43) at the upper end of that range. Within 1.5 eV of the Fermi level it is lowest (0.29) at +0.70 eV.", "The rest of the states lies in shells that aren't named, such as most elements' outer s, or in no orbital, as between the atoms. At the Fermi level it is so large that the named shells are a poor description. Most metals' empty p shells aren't projected on, so their neighbours' counts and shares take in part of that weight.", "The remaining notes are on the crystal's structure and ground state.", "The crystal's relaxation moved far from the starting structure.", "Learned potentials relaxed some other structures of this formula and put them higher, and DFT didn't calculate them, so one may still be lower."]}, "run_times": {"this_property": ["Our DFT code, r²SCAN single point with density of states (8 atoms, 576 k-points, 3,528-point k-mesh for the density of states): 24 s on 16 vCPUs (AMD EPYC)."]}}